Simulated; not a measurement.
{"property": "adsorption energy", "adsorbate": "F2", "adsorbate_name": "fluorine", "adsorbate_formula": "F2", "surface": "bare Al(111)", "series": ["Adsorption of fluorinating gases on bare Al(111), changing the gas", "Adsorption of F2 on the close-packed faces of bare metals, changing the metal"], "definition": "The energy of the slab with one adsorbate, less those of the relaxed clean slab and the free adsorbate, so that a negative one means binding. It has no zero-point, thermal or spin–orbit term.", "method": "Plane-wave PAW DFT, with a dipole correction and Gaussian smearing of 0.2 eV, extrapolated to none. r²SCAN+rVV10 relaxed the slabs at a cutoff of 570 eV with a shifted 2×2 mesh, and their energies are single points with a Γ-centred 3×3 mesh. rev-vdW-DF2, vdW-DF2 and RPBE each relaxed the lowest structure and its references again, with no search of its own (so a looser form may be lower in it) and with the slab scaled to its own lattice, at 510 eV (570 for vdW-DF2). The free adsorbate is in a box, at Γ with 0.01 eV of smearing. The DFT code's cutoffs are the middle of a smooth edge, and its single points have its search for lower electronic states. The slab's runs have no spin.", "slab": "The slab was cut from the bulk crystal, with 4 atomic layers. The lowest 2 are held at the bulk's places. Its cell has 64 Al, and one adsorbate on one side, which is 0.91 per nm².", "search": "The learned potential PET-MAD with D3 and another learned potential proposed poses from 208 starts and 24 further moves. DFT took a few steps in 7 trials, and went on to relax 4. The search was for the whole molecule, and didn't look for its reactions, whose products may lie much lower. Starts were put in contact, so a barrier may lie between the gas and a structure here.", "known_errors": "Against 21 measured energies of atoms, CH₃, CO and NO on late transition metals, most at a higher coverage than ours, r²SCAN+rVV10 failed our check. It missed them by 0.55 eV on average (23% of their mean), always binding too strongly, and changes between like cases by 0.14 eV (38%). The other methods' errors in the energies were 20% in rev-vdW-DF2, 8% in vdW-DF2 and 8% in RPBE. For CO and NO alone r²SCAN+rVV10's error was 51%, and it put CO on another site on 4 of 5 metals where it is measured on top. None of those adsorbates had F. Against the RPA on its own structures, on Cu, Ru, Mo and TiN, r²SCAN+rVV10 bound molecules more strongly by 0.42 eV on average (44%, in 38 cases), and atoms and radicals by 0.45 eV (12%, in 17). rev-vdW-DF2 did so by 21% and 13%. In 70 random cases, two searches that were at least as thorough as this one differed by over 0.05 eV in five (by up to 1.2 eV, or about 50%), and in a sixth only one of them found a minimum with the molecule whole. So a lower structure is missed in a few per cent or more. In 25 cases, 1.3 to 2 times the area moved the energy by 0.02 eV on average (1%), and 0.19 at most. On ten metallic faces two more held layers moved CO's and O's energies by 0.06 eV on average (2%), and by 0.13 at most.", "outcome": "No start stayed whole when DFT relaxed it, even one that began with no bond to the surface, so there is no value for the whole adsorbate. The rest is for the lowest product of those starts or of the same at other sites, which needn't be the lowest that there is.", "energy_of_that_product_eV": {"r²SCAN+rVV10": -8.49, "rev-vdW-DF2": -8.31, "vdW-DF2": -8.8, "RPBE": -7.87}, "agreement": "The 4 functionals agree on the sign. They span 0.93 eV, or 11% of r²SCAN+rVV10's value.", "in_r²SCAN+rVV10": {"geometry": {"about": "A bond here is a distance within 0.4 Å of the sum of two covalent radii, or 0.3 Å with H.", "binding": "It is split into 2 × F (bonded to the surface's Al). Within the adsorbate 1 F–F bond opened.", "bonds_to_the_surface": {"adsorbate F to surface Al": {"ang": [1.68, 1.68], "bond_index_ICOBI": [0.56, 0.56]}}, "height_of_its_lowest_F_over_the_outermost_Al_ang": 2.02, "largest_move_in_the_slab_but_for_H_ang": {"Al": 0.35}, "shortest_distance_to_its_periodic_images_ang": 7.43}, "rVV10's_term_within_the_whole_eV": -0.05, "bader_charges_e": {"warning": "Some basins in these runs were ill defined or lay off the nuclei, so these charges are less sure than usual.", "net_on_the_adsorbate's_atoms": -1.82, "at_its_closest_bonds_before_and_after": {"adsorbate F": [0.0, -0.91], "surface Al": [0.01, 1.06]}}, "dipole_of_the_free_adsorbate_debye": 0.0, "work_function_clean_and_covered_eV": [4.17, 4.95], "other_relaxed_structures": [{"binding": "It is split into 2 × F (bonded to the surface's Al). Within the adsorbate 1 F–F bond opened.", "energy_from_the_same_zero_eV": -8.43}], "structure": {"about": "In Å, from the slab's nearest atom, with z along the outward normal.", "cell_ang": [[11.281, 0.0, 0.0], [-5.641, 9.77, 0.0], [0.0, 0.0, 24.0]], "adsorbate": ["F -0.01 -0.02 1.68", "F 4.22 2.46 1.67"], "nearest_atoms_of_the_slab": ["Al 0.00 0.00 0.00", "Al 4.24 2.44 -0.01", "Al 2.82 4.91 -0.41", "Al -1.42 -2.44 -0.42", "Al 5.64 4.90 -0.42", "Al 1.43 -2.45 -0.41", "Al -2.83 -0.01 -0.41", "Al 7.06 2.44 -0.40", "Al 5.65 -0.01 -0.40", "Al 1.39 2.45 -0.43", "Al -1.41 2.46 -0.40", "Al 2.82 -0.01 -0.43"]}}, "as_the_other_functionals_relaxed_it": {"rev-vdW-DF2": {"lattice_longer_by_percent": 1.3, "bond_from_its_F_to_Al_ang": 1.69}, "vdW-DF2": {"lattice_longer_by_percent": 2.6, "bond_from_its_F_to_Al_ang": 1.7}, "RPBE": {"lattice_longer_by_percent": 1.9, "bond_from_its_F_to_Al_ang": 1.71}}, "orbital_levels_from_the_vacuum_eV": {"about": "An empty level within 1.2 eV of the vacuum is left out.", "r²SCAN+rVV10": {"free_adsorbate": {"highest_filled": -9.88, "lowest_empty": -5.14}}}, "runs_below": "They are those on the slab with its adsorbate, and any that ran out of memory. The references' had like inputs, and are left out with their warnings. The first steps were stopped after six on purpose, which the DFT code can call a failure.", "run_times": ["relaxations with a learned potential, and not DFT (66 atoms): 5 s on one shared H100.", "search for poses with the learned potential PET-MAD-S 1.6.0 and D3 (66 atoms): 395 s on 16 vCPUs (AMD EPYC).", "r²SCAN+rVV10 first steps from several poses in the DFT code, 2 runs (66 atoms): 179 to 333 s each on 8 vCPUs (Intel Xeon).", "r²SCAN+rVV10 relaxation, 2 runs (66 atoms): 36 to 224 s each on 8 vCPUs (AMD EPYC, Intel Xeon).", "r²SCAN+rVV10 single point, 2 runs (66 atoms): 58 to 148 s each on 8 vCPUs (AMD EPYC, Intel Xeon).", "rev-vdW-DF2 relaxation (66 atoms): 64 s on 8 vCPUs (AMD EPYC).", "rev-vdW-DF2 single point (66 atoms): 59 s on 8 vCPUs (Intel Xeon).", "vdW-DF2 relaxation (66 atoms): 53 s on 8 vCPUs (AMD EPYC).", "vdW-DF2 single point (66 atoms): 35 s on 8 vCPUs (AMD EPYC).", "RPBE relaxation (66 atoms): 42 s on 8 vCPUs (AMD EPYC).", "RPBE single point (66 atoms): 32 s on 8 vCPUs (AMD EPYC)."]}